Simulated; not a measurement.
{"formula": "Y8IrAu2", "space_group": "C2/m", "property": "electric field gradients and quadrupole couplings", "method": {"name": "r²SCAN", "program": "dft", "known_error": "These runs use the DFT code's usual PAW data, as the ground state did."}, "notes": ["The gradients are for atoms at rest. Vzz is the tensor's principal value of largest size. A coupling is the size of eQVzz/h, for the isotope's tabulated quadrupole moment Q (Stone, IAEA, INDC(NDS)-0833, 2021). A site's number counts its element's sites in the structure's order.", "Spin–orbit coupling is left out, which can move the gradients at and beside Ir and Au. In our tests it moved some heavy elements' by next to nothing, and Bi's in Bi₂Se₃ by over half.", "The gradients are those of the magnetic state, whose order, uneven filling of the orbitals or slight distortion can give a site a gradient or an asymmetry that the structure's symmetry forbids. Where it makes a site's atoms differ, the largest is given. An NQR line leaves out the hyperfine field of that order, which would split it."], "caution": "Some of these results are doubtful; see the notes after them.", "structure": {"cell": {"a": 17.571, "b": 5.128, "c": 6.804, "beta": 106.33}, "sites": [["Y", "4i", 0.0891, 0, 0.4331], ["Y", "4i", 0.162, 0, 0.9677], ["Y", "4i", 0.2975, 0, 0.6834], ["Y", "4i", 0.4688, 0, 0.2061], ["Ir", "2a", 0, 0, 0], ["Au", "4i", 0.3134, 0, 0.2777]], "relaxed_in": "r²SCAN", "starting_structure": "a calculated one from the Alexandria database"}, "values": {"sites": {"Y1": {"Vzz_1e21_V_per_m2": -6.26, "asymmetry": 0.25}, "Y2": {"Vzz_1e21_V_per_m2": -4.74, "asymmetry": 0.09}, "Y3": {"Vzz_1e21_V_per_m2": -2.18, "asymmetry": 0.55}, "Y4": {"Vzz_1e21_V_per_m2": 4.4, "asymmetry": 0.14}, "Ir": {"Vzz_1e21_V_per_m2": -9.45, "asymmetry": 0.44, "isotope": "191Ir", "quadrupole_coupling_size_MHz": 187, "highest_NQR_line_MHz": 96.2}, "Au": {"Vzz_1e21_V_per_m2": -21.5, "asymmetry": 0.54, "Vzz_axis": "along b", "isotope": "197Au", "quadrupole_coupling_size_MHz": 285, "highest_NQR_line_MHz": 149}}}, "ground_state": {"method": "r²SCAN", "program": "dft", "energy_above_hull_meV_per_atom": 46, "magnetic_order": "antiferromagnetic", "kind_of_order_is_decided_in_this_method": false}, "notes_on_the_results": {"notes": ["By Löwdin's projections in the DFT code, Au's d orbitals hold 9.50 electrons, and dxy + dx²−y² − (dxz + dyz)/2 − dz² is 0.00, with z along the axis of Vzz. These counts move charge from anions to cations, so they compare only between sites with like neighbours, and to about 0.03 electron. A positive imbalance makes Vzz more positive, but uneven p orbitals, which aren't counted, often outweigh it.", "The gradient at Au is less sure than the known error says. Those of linear gold(I) were 11 to 38% too small, and those of square-planar gold(III) up to 1.9 mm/s off, most of all where the measured one is near zero.", "The gradient at Ir is less sure than the known error says.", "At Y1, Y2, Y3, Y4 and Ir, a coarser mesh of k-points may change the gradient by up to a quarter, or by 0.04 × 10²¹ V/m² where it is small.", "The remaining notes are on the crystal's structure and ground state.", "The magnetic order is undecided, since the lowest states are too close to rank with confidence. Only some starts reach its moments, and DFT often gives such a metal moments that the real one lacks, so this one's may not be real."]}, "run_times": {"this_property": ["r²SCAN single point with electric field gradients (22 atoms, 336 k-points, spin-polarised): 24 min on 60 vCPUs (Intel Xeon).", "r²SCAN single point with electric field gradients on a coarser k-mesh as a check (22 atoms, 175 k-points, spin-polarised): 22 min on 16 vCPUs (Intel Xeon).", "r²SCAN single point, 2 runs (22 atoms, 192 k-points, spin-polarised): 3.6 to 4.5 min each on 16 vCPUs (AMD EPYC).", "Together these used 33 vCPU-hours."]}}